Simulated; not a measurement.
{"formula": "CuAlO2", "space_group": "R-3m", "property": "point defect", "of": {"defect": "Si on Al's site"}, "method": {"name": "HSE06 supercell at one k-point, with the atoms held where r²SCAN left them after a search in PBEsol, and corrected for its size", "program": "VASP 6.6.1, with our DFT code for the band gap and the permittivities, and pydefect 0.10.1 for the correction", "known_error": "Twenty donors' levels were 0.13 eV from measured ones on average, but the eight deeper than 0.1 eV were 0.3 off and the worst 1.2."}, "notes": ["Charges from +1 to −1 were calculated, in a supercell of 80 atoms whose images lie 9.9 Å apart. There, at one mean-value k-point, away from Γ, VASP relaxed nine defect structures with PBEsol, and then, with r²SCAN, the best at each charge that the defect held. A relaxation stops, often at its first step in the second functional, once it is predicted to gain under 4 meV more in the first or 8 meV in the second, and that gain is counted. One that runs out of steps may have up to 50 meV left. The size correction (after Kumagai and Oba) uses a static permittivity of 6.7 to 10.2 by axis.", "Only the nearest neighbours are listed, so longer bonds may be left out.", "The remaining notes are on the crystal's structure and ground state.", "r²SCAN puts Cu's and Ag's filled d levels too high, so such a compound's gap is typically 0.8 to 1.5 eV too narrow, and can close."], "caution": "Some of these results are doubtful; see the notes after them.", "values": {"host_band_gap_eV": 3.48, "stable_charges": [1, 0], "transition_levels": [{"charges": "+1/0", "above_valence_band_eV": 3.36, "below_conduction_band_eV": 0.12, "kind": "shallow donor"}]}, "structure": {"cell": {"a": 2.845, "c": 16.943}, "sites": [["Cu", "3a", 0, 0, 0], ["Al", "3b", 0, 0, 0.5], ["O", "6c", 0, 0, 0.1098]], "relaxed_in": "r²SCAN", "starting_structure": "a calculated one from the Materials Project"}, "ground_state": {"method": "r²SCAN", "program": "our DFT code", "energy_above_hull_meV_per_atom": 0, "magnetic_order": "none"}, "notes_on_the_results": {"notes": ["VASP then ran HSE06 on three of the defect's structures and on the perfect cell, with the atoms held. Those are the states that were stable in r²SCAN or might become so, and the hybrid hasn't tested any other charge. The valence-band top is the perfect cell's highest level, moved by r²SCAN's step from its k-point to the true top, and the gap of 3.5 eV is HSE06's by our DFT code.", "As the Fermi level rises through the gap, the defect's charge goes from +1 to 0. (+1/0) is shallow: no deeper state of its electron was found, and a hydrogen-like model with a calculated band mass of 0.72 free-electron masses binds it by roughly 0.12 eV. No negative state was found to be stable in the gap (though the crossing (+1/−1) lies only 0.10 eV inside the conduction band).", "Counting from the valence-band top, the study from r²SCAN's energies, in the same gap, has (+1/0) shallow, about 0.12 eV from the conduction-band bottom by a hydrogen-like model.", "At a charge of +1, it has 6 O at 1.81 Å, where Al had 6 O at 1.90 Å.", "In HSE06 some of the charge is in a band at a charge of 0, so that state is left out.", "At a charge of −1 the extra electrons spread widely from each of the search's usual starting structures that settled in PBEsol, whose conduction band lies too low. So four distorted starting structures were relaxed again at a k-point where that band lies 0.49 eV higher. The lowest structure that kept those electrons localised was relaxed in r²SCAN at the usual k-point, and kept them there too.", "These further numbers aren't settled. A state at a charge of 0 isn't counted, since some of the charge is in a band. If it is counted, then by HSE06's own states, at +1, 0 and −1, (+1/0) lies 0.19 eV below the conduction-band bottom. The energy of so spread an electron depends on the cell. At its one k-point, the perfect crystal's lowest empty level lies 0.28 eV above the conduction-band bottom, and the electron gains up to 0.17 eV by exchange with itself.", "A shallow level's depth isn't the hybrid's own, since the model takes its mass and permittivity from the study in r²SCAN. HSE06 often makes so wide a gap too narrow, by a few tenths of an eV or, in the widest, by over 2 eV, so levels may lie further from one edge or both than is given, and one just inside the true gap may be missed."]}, "run_times": {"this_property": ["Our DFT code, r²SCAN single point (4 atoms, 256 k-points): 4 s on 4 vCPUs (Intel Xeon).", "Our DFT code, HSE06 single point with band energies (4 atoms, 256 k-points, bands at 5 k-points): 23 s on 16 vCPUs (AMD EPYC).", "Our DFT code, r²SCAN single point with band energies (4 atoms, 500 k-points, bands at 4 k-points): 5 s on 4 vCPUs (AMD EPYC).", "Our DFT code, r²SCAN DFPT Γ-point phonons, permittivity and Born charges with their ground state (4 atoms, 400 k-points, further k-points of its own for the field's response): 13 s on 4 vCPUs (AMD EPYC).", "pydefect, finite-size charge corrections, 11 runs: 2 to 3 s each on 4 vCPUs, summing to 25 s.", "Its runs, timed or not, include those on the perfect crystal, and the semilocal search for the defect's structures."]}}